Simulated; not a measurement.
{"formula": "InSn2Se3", "space_group": "I4/mmm", "property": "electric field gradients and quadrupole couplings", "method": {"name": "r²SCAN+rVV10", "program": "dft", "known_error": "In our tests on 74 crystals, 83 quadrupole couplings of various elements lay typically 10% from the measured ones, and within 25% four times in five, though small ones can be far off."}, "notes": ["Spin–orbit coupling is left out, which can move the gradients at and beside In and Sn. In our tests it moved some heavy elements' by next to nothing, and Bi's in Bi₂Se₃ by over half."], "caution": "Some of these results are doubtful; see the notes after them.", "values": {"sites": null}, "structure": {"cell": {"a": 4.191, "c": 17.885}, "sites": [["In", "2a", 0, 0, 0], ["Sn", "4e", 0, 0, 0.3333], ["Se", "2b", 0, 0, 0.5], ["Se", "4e", 0, 0, 0.165]], "relaxed_in": "r²SCAN+rVV10", "starting_structure": "a calculated one from the Alexandria database"}, "ground_state": {"method": "r²SCAN+rVV10", "program": "dft", "energy_above_hull_meV_per_atom": 72, "magnetic_order": "none"}, "notes_on_the_results": {"notes": ["The gradients are for atoms at rest. Vzz is the tensor's principal value of largest size, in 10²¹ V/m², and η its asymmetry. C_Q is the size of eQVzz/h, for ¹¹⁵In, which has spin 9/2 and Q = +772 mb (Stone, IAEA, INDC(NDS)-0833, 2021). A site's number counts its element's sites in the structure's order. None is given as a value, since a gradient at In didn't settle.", "The gradient at In didn't settle, since its Vzz of about +0.05 changes by 0.08 on a coarser mesh of k-points.", "Vzz at other sites: Sn +0.72, Se1 −2.43, Se2 −0.41.", "At another element's site that isn't called unsure, a coarser mesh of k-points may change the gradient by up to a quarter, or by 0.04 × 10²¹ V/m² where it is small."]}, "run_times": {"this_property": ["r²SCAN+rVV10 single point with electric field gradients (6 atoms, 2,700 k-points): 16 s on 16 vCPUs (Intel Xeon).", "r²SCAN+rVV10 single point with electric field gradients (6 atoms, 1,125 k-points): 11 s on 4 vCPUs (AMD EPYC).", "Together these used 5.0 vCPU-minutes."]}}